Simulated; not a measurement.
{"property": "hyperfine couplings of a paramagnetic defect, as ESR and ENDOR would see them", "host": "diamond", "formula": "C", "defect": "Sn on a site of C next to a vacancy of C", "symbol": "Sn_C–v_C", "charge": -1, "spin_S": "1/2", "method": "Every coupling is calculated by DFT, and not measured, in the plane-wave PAW program VASP 6.6.1 (a patched build), with the tensors as in Szász, Hornos, Marsman and Gali (Phys. Rev. B 88, 075202). Each is under its method's name: the screened hybrid HSE06; DD-PBE0, an unscreened hybrid with a share of 1/ε∞ = 0.173 of exact exchange (with ε∞ from r²SCAN in our DFT code); the meta-GGA r²SCAN; or the GGA PBEsol. With less exact exchange a trapped carrier tends to spread further. The cell has 216 sites, on r²SCAN's lattice from our DFT code, with the Γ point alone, a cutoff of 400 eV and the PAW files C and Sn_d_GW. The starting structure and the spin came from an earlier search over sites, shapes and spins, in r²SCAN and HSE06 in our DFT code. That state was first relaxed more tightly in HSE06 in that program. HSE06 relaxed it at that spin, aiming at forces under 0.05 eV/Å. Each method was then made self-consistent at that one structure and spin, from HSE06's orbitals. The contact term includes VASP's perturbative term for the core's polarisation at C, which VASP finds with a GGA's potential in every method. It leaves out the frozen core's polarisation at Sn. The calculation is scalar-relativistic, with no spin–orbit coupling, and so has no g shift and no orbital term. It has no vibrations either. Nuclear spins, moments and abundances are from EasySpin's table, after Stone (IAEA INDC(NDS)-0658 and 0650).", "lab_check": "For nuclei other than transition-metal guests' own, the method passed its check against 73 measured couplings of 45 centres: HSE06's median error in a coupling's size was 7%, with 65 within 30%. DD-PBE0's was 7%, r²SCAN's 10% and PBEsol's 19%. HSE06's median error in 16 measured quadrupole couplings' sizes was 8%, and 58 of 71 centres had the point group of their source's model. Signs weren't checked, and many of the measured values were read from abstracts or from others' tables. Another 8 measured centres have no finished calculation.", "known_error": "In tests in HSE06 on a few centres, the largest coupling of the atom with the most spin changed by up to 7% in a cell twice as large (5 centres, in SiC, AlN, Si₃N₄ and HfO₂), by up to 3% with a higher cutoff and finer grids (9 centres), and by under 1% when relaxed further (10). In the first two of those tests, weaker couplings changed by up to 11% and 6%. All of those were at the Γ point. For five more centres in smaller cells of InGaZnO₄, In₂O₃ and ZnO, three of them at a mean-value point, the higher cutoff and finer grids changed none by over 4%. In narrower gaps the spin reaches further, and the errors are larger: for Se⁺ in Si, in PBEsol, 512 sites on a mesh changed the nearest Si's coupling by about 20%, and a weaker one by over a factor of two. Each PAW file was tested on a few small radicals or free ions, against all-electron X2C in PySCF in the same functional, with the coupling's operator by our own code. Each isotope below has VASP's error in a for the worst test with s-like spin, and for the worst with pure p or d spin, whose a comes from polarisation alone, where there was such a test. Those errors are percentages of the all-electron HSE06 value, and a positive one lies on the side away from zero. With p or d spin, much of r²SCAN's and PBEsol's difference from HSE06 in a is this error in the core's treatment, so b and the atoms' spins compare the functionals more fairly. The field gradients weren't tested in that way. Quadrupole couplings of B, Zn, Ga, Ge and In may be somewhat off. Searching 61 defects again, with three times the random moves, found a lower state at 7 of their 183 stable charges (4%).", "definitions": "Couplings are for H = S·A·I, with the state's whole spin S, and include the sign of the isotope's magnetic moment. The isotropic part a is the contact term. The axial part b is half of the dipolar principal value of largest size, so an axial tensor has a + 2b along its axis and a − b across it. At g = 2, 28.0 MHz splits a line by 1 mT. Vzz is the electric field gradient's principal value of largest size, and η is |Vxx − Vyy|/|Vzz|. In the methods other than HSE06, b and Vzz are from the principal values whose axes lie nearest to HSE06's. An atom's spin is the net spin, in electrons, of all the space that is nearer to it than to any other atom, so a vacancy's is shared among its neighbours. The parts by angular momentum are those within its PAW sphere, which misses much of a diffuse orbital and can take in some of a neighbour's. Places are in Å from the defect's middle. They and the axes are in the Cartesian frame of the primitive cell below. A small v is a vacancy.", "notes": ["In PBEsol a level is partly filled, or a filled one lies above an empty one, so there the state isn't a gapped ground state at this spin.", "A list of an atom's neighbours stops at twelve, so more can lie within its range of lengths.", "The energy changes little in HSE06 as the spin is shared otherwise among its atoms, so a real centre may share it otherwise, or show an average."], "structure_in_HSE06": {"in_words": "One Sn lies about midway between a 4-fold site of C and a 4-fold site of C, both empty, with 12 C at 2.09 to 2.70 Å.", "atoms_as_element_x_y_z_spin": ["Sn 0.00 0.00 0.00 0.00", "C -0.59 -1.42 1.41 0.06", "C -1.42 -0.59 -1.41 0.06", "C 0.59 1.42 -1.41 0.06", "C 1.42 0.59 1.41 0.06", "C -1.42 1.42 0.59 0.26", "C 1.42 -1.42 -0.59 0.26"]}, "spin_on_all_atoms_by_element": {"HSE06": {"C": 1.0, "Sn": 0.0}, "DD-PBE0": {"C": 0.99, "Sn": 0.01}, "r²SCAN": {"C": 1.0, "Sn": 0.01}, "PBEsol": {"C": 0.98, "Sn": 0.02}}, "isotopes": {"¹¹⁹Sn": {"I": "1/2", "γ/2π_MHz/T": -15.966, "natural_abundance_percent": 8.59, "tests_on_radicals": {"with s-like spin": {"all_electron_a_in_HSE06_MHz": -4108, "VASP's_error_percent": {"HSE06": -2, "r²SCAN": -3, "PBEsol": 4}}, "with pure p spin": {"all_electron_a_in_HSE06_MHz": -1134, "VASP's_error_percent": {"HSE06": -9, "r²SCAN": -22, "PBEsol": 8}}, "VASP's_error_in_b_in_HSE06_percent": 0}}, "¹³C": {"I": "1/2", "γ/2π_MHz/T": 10.708, "natural_abundance_percent": 1.07, "tests_on_radicals": {"with s-like spin": {"all_electron_a_in_HSE06_MHz": 288, "VASP's_error_percent": {"HSE06": 1, "r²SCAN": 9, "PBEsol": 5}}, "with pure p spin": {"all_electron_a_in_HSE06_MHz": 83.2, "VASP's_error_percent": {"HSE06": 5, "r²SCAN": 40, "PBEsol": 19}}, "VASP's_error_in_b_in_HSE06_percent": 3}}}, "about_the_shells": "No symmetry was imposed on the runs. The approximate point group has those of the crystal's operations that keep the nearby atoms within 0.07 Å (0.2 Å in a flexible network, if its bonds match), and the main spins and their couplings within 15%, in HSE06 or on a mesh if one was run. Spins and tensors are averaged over it, since the supercell and its k-point often have less symmetry than the defect. Where they split like nuclei by more than that, the group found is too low. A shell is the nuclei of one element that lie about as far from the defect's middle and whose principal values match within about 5% of the largest, by symmetry or by chance. Its values are their mean, and its place, neighbours and axis are those of one of them. Only the defect's own atoms, those with the most spin and the most strongly coupled are given, and none that lies nearly as close to the defect's image in the next cell. The values are for one frozen structure, whose spin can be gathered on fewer atoms than ESR finds. A real centre that hops or tunnels between like distortions shows their average, and one on another of the host's sites may differ.", "approximate_point_group": "C2h", "shells": [{"nucleus": "¹¹⁹Sn", "count": 1, "role": "the defect's own", "place_Å": "0.00 0.00 0.00", "from_the_nearest_atom_with_the_most_spin_Å": 2.1, "neighbours": "6 C at 2.09 to 2.10 Å", "spin_on_each_atom": {"HSE06": 0.001, "DD-PBE0": 0.007, "r²SCAN": 0.005, "PBEsol": 0.022}, "spin_in_its_sphere_in_HSE06": {"s": -0.019, "p": -0.045, "d": 0.119, "f": 0.005}, "isotropic_a_MHz": {"HSE06": 998, "DD-PBE0": 854, "r²SCAN": 993, "PBEsol": 508}, "axial_b_MHz": {"HSE06": -17.1, "DD-PBE0": -16.2, "r²SCAN": -12.8, "PBEsol": -15.1}, "principal_values_in_HSE06_MHz": [1016, 1015, 964], "axis_of_b_in_HSE06": "0.59 -0.59 0.56"}, {"nucleus": "¹³C", "count": 2, "role": "the one with the most spin in HSE06", "place_Å": "-1.42 1.42 0.59", "neighbours": "3 C at 1.51 Å and 1 Sn at 2.10 Å", "spin_on_each_atom": {"HSE06": 0.262, "DD-PBE0": 0.255, "r²SCAN": 0.251, "PBEsol": 0.174}, "spin_in_its_sphere_in_HSE06": {"s": 0.018, "p": 0.17}, "isotropic_a_MHz": {"HSE06": 92.5, "DD-PBE0": 86.2, "r²SCAN": 97.2, "PBEsol": 50.8}, "core's_part_of_a_in_HSE06_MHz": -36.2, "axial_b_MHz": {"HSE06": 31.1, "DD-PBE0": 30.3, "r²SCAN": 30.6, "PBEsol": 20.4}, "principal_values_in_HSE06_MHz": [155, 61.5, 61.2], "axis_of_b_in_HSE06": "0.58 -0.58 -0.58"}, {"nucleus": "¹³C", "count": 4, "place_Å": "-1.42 -0.59 -1.41", "from_the_nearest_atom_with_the_most_spin_Å": 2.83, "neighbours": "3 C at 1.50 to 1.52 Å and 1 Sn at 2.09 Å", "spin_on_each_atom": {"HSE06": 0.057, "DD-PBE0": 0.056, "r²SCAN": 0.055, "PBEsol": 0.082}, "spin_in_its_sphere_in_HSE06": {"s": 0.004, "p": 0.037}, "isotropic_a_MHz": {"HSE06": 17.9, "DD-PBE0": 16.4, "r²SCAN": 17.2, "PBEsol": 23.7}, "core's_part_of_a_in_HSE06_MHz": -7.88, "axial_b_MHz": {"HSE06": 7.05, "DD-PBE0": 6.88, "r²SCAN": 6.9, "PBEsol": 9.47}, "principal_values_in_HSE06_MHz": [32.0, 10.9, 10.7], "axis_of_b_in_HSE06": "0.48 0.58 0.66"}, {"nucleus": "¹³C", "count": 2, "place_Å": "3.12 -3.12 -0.45", "from_the_nearest_atom_with_the_most_spin_Å": 2.41, "neighbours": "4 C at 1.54 to 1.55 Å", "spin_on_each_atom": {"HSE06": 0.018, "DD-PBE0": 0.018, "r²SCAN": 0.019, "PBEsol": 0.013}, "spin_in_its_sphere_in_HSE06": {"s": 0.002, "p": 0.012}, "isotropic_a_MHz": {"HSE06": 14.5, "DD-PBE0": 14.1, "r²SCAN": 16.3, "PBEsol": 10.0}, "core's_part_of_a_in_HSE06_MHz": -2.31, "axial_b_MHz": {"HSE06": 2.41, "DD-PBE0": 2.39, "r²SCAN": 2.55, "PBEsol": 1.74}, "principal_values_in_HSE06_MHz": [19.3, 12.1, 12.0], "axis_of_b_in_HSE06": "0.62 -0.62 -0.49"}, {"nucleus": "¹³C", "count": 4, "place_Å": "-3.15 1.34 2.26", "from_the_nearest_atom_with_the_most_spin_Å": 2.4, "neighbours": "4 C at 1.52 to 1.55 Å", "spin_on_each_atom": {"HSE06": 0.016, "DD-PBE0": 0.016, "r²SCAN": 0.017, "PBEsol": 0.012}, "spin_in_its_sphere_in_HSE06": {"s": 0.002, "p": 0.011}, "isotropic_a_MHz": {"HSE06": 11.0, "DD-PBE0": 10.6, "r²SCAN": 12.2, "PBEsol": 7.3}, "core's_part_of_a_in_HSE06_MHz": -2.17, "axial_b_MHz": {"HSE06": 2.28, "DD-PBE0": 2.26, "r²SCAN": 2.43, "PBEsol": 1.67}, "principal_values_in_HSE06_MHz": [15.5, 8.75, 8.62], "axis_of_b_in_HSE06": "0.63 -0.48 -0.61"}, {"nucleus": "¹³C", "count": 4, "place_Å": "-2.27 0.45 1.38", "from_the_nearest_atom_with_the_most_spin_Å": 1.51, "neighbours": "4 C at 1.51 to 1.56 Å", "spin_on_each_atom": {"HSE06": 0.001, "DD-PBE0": 0.002, "r²SCAN": 0.001, "PBEsol": 0.004}, "spin_in_its_sphere_in_HSE06": {"s": -0.001, "p": -0.002}, "isotropic_a_MHz": {"HSE06": -10.0, "DD-PBE0": -9.13, "r²SCAN": -9.73, "PBEsol": -4.92}, "core's_part_of_a_in_HSE06_MHz": 0.15, "axial_b_MHz": {"HSE06": 1.19, "DD-PBE0": 1.2, "r²SCAN": 1.28, "PBEsol": 0.94}, "principal_values_in_HSE06_MHz": [-11.5, -10.9, -7.67], "axis_of_b_in_HSE06": "-0.56 -0.09 0.82"}, {"nucleus": "¹³C", "count": 2, "place_Å": "2.21 -2.21 0.42", "from_the_nearest_atom_with_the_most_spin_Å": 1.51, "neighbours": "4 C at 1.51 to 1.55 Å", "spin_on_each_atom": {"HSE06": -0.002, "DD-PBE0": -0.001, "r²SCAN": -0.003, "PBEsol": 0.002}, "spin_in_its_sphere_in_HSE06": {"s": -0.002, "p": -0.005}, "isotropic_a_MHz": {"HSE06": -10.0, "DD-PBE0": -9.22, "r²SCAN": -10.2, "PBEsol": -5.53}, "core's_part_of_a_in_HSE06_MHz": 0.87, "axial_b_MHz": {"HSE06": 0.57, "DD-PBE0": 0.59, "r²SCAN": 0.57, "PBEsol": 0.55}, "principal_values_in_HSE06_MHz": [-10.9, -10.2, -8.87], "axis_of_b_in_HSE06": "0.70 -0.70 -0.09"}, {"nucleus": "¹³C", "count": 4, "place_Å": "0.46 1.39 2.27", "from_the_nearest_atom_with_the_most_spin_Å": 2.52, "neighbours": "4 C at 1.52 to 1.56 Å", "spin_on_each_atom": {"HSE06": 0.004, "DD-PBE0": 0.004, "r²SCAN": 0.005, "PBEsol": 0.005}, "spin_in_its_sphere_in_HSE06": {"p": 0.003}, "isotropic_a_MHz": {"HSE06": -3.22, "DD-PBE0": -2.88, "r²SCAN": -2.26, "PBEsol": -2.43}, "core's_part_of_a_in_HSE06_MHz": -0.83, "axial_b_MHz": {"HSE06": 0.91, "DD-PBE0": 0.92, "r²SCAN": 0.99, "PBEsol": 0.74}, "principal_values_in_HSE06_MHz": [-4.71, -3.56, -1.39], "axis_of_b_in_HSE06": "-0.51 0.84 0.19"}], "agreement_between_methods": {"about": "Each is against HSE06. The overlap is 1 − Σ|s − s′|/Σ(|s| + |s′|) over all atoms, and is 1 where their spins are the same. The counts and the mean are over the shells above that have a principal value of 5 MHz or more in HSE06, and the mean is of the changes' sizes, in the principal value whose axis lies nearest to that of HSE06's largest.", "DD-PBE0": {"overlap_of_the_atoms'_spins": 0.98, "shells_with_the_same_sign_of_a": "7 of 7", "same_strongest_shell": true, "mean_change_in_the_largest_principal_value_percent": 6}, "r²SCAN": {"overlap_of_the_atoms'_spins": 0.96, "shells_with_the_same_sign_of_a": "7 of 7", "same_strongest_shell": true, "mean_change_in_the_largest_principal_value_percent": 4}, "PBEsol": {"overlap_of_the_atoms'_spins": 0.79, "shells_with_the_same_sign_of_a": "7 of 7", "same_strongest_shell": true, "mean_change_in_the_largest_principal_value_percent": 39}}, "host_crystal": {"space_group": "Fd-3m", "primitive_cell_Å": ["0.0000 1.7799 -1.7799", "-1.7799 -1.7799 0.0000", "0.0000 1.7799 1.7799"], "supercell_matrix": [[-3, 0, 3], [-3, 0, -3], [-3, -6, -3]], "nearest_image_Å": 10.7}, "run_times": ["a rough start in PBEsol or PBEsol+U, an HSE06 relaxation, and the couplings in HSE06 and then in the three other methods, in VASP (215 atoms): 2,944 s on 16 vCPUs (Intel Xeon)."]}